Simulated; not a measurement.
{"formula": "Ra2PaAs3", "space_group": "C2/m", "property": "relaxed structure and formation energy", "method": {"name": "r²SCAN+rVV10", "program": "dft", "known_error": "On compounds of Pa to Cm in our tests, with or without rVV10, it missed over 50 measured formation enthalpies by 0.07 to 0.08 eV per atom and 147 volumes by 2.2% on average."}, "notes": ["A learned potential took the relaxation's first steps, and DFT finished it. No distortion of lower symmetry was looked for, except any that an order of spins or orbitals brings, so the crystal may be unstable against one.", "The values with spin–orbit coupling rest on a further run, with no atom moved. All the others leave it out. With Pa to Cm we haven't tested the coupling's effect on the formation energy against measurement, and it can differ much between functionals and between programs.", "The hull is built from a list of measured and predicted phases of these elements, in the same method. Most of those were relaxed by a learned potential and then loosely by DFT, which in a few left the potential's cell as it was.", "In our tests the cohesive energies of Th to Cm missed by up to 1 eV per atom.", "A label such as Ra1 counts that element's sites, in the structure's order.", "The formation energy is relative to bcc Ra, tetragonal Pa and grey As.", "Our list of phases has no other structure of this formula, so none was compared.", "Nearly all the compounds of Ra from which the hull is built are copies of like elements' compounds, so a missing competing phase is likelier than usual.", "Few compounds of Pa have been made, so a missing competing phase is likelier than usual.", "Radium and protactinium have no stable isotopes, so this crystal is radioactive."], "caution": "Some of these results are doubtful; see the notes after them.", "values": {"formation_energy_eV_per_atom": -1.239, "energy_above_hull_meV_per_atom": 0, "cohesive_energy_eV_per_atom": 4.47, "band_gap_eV": 0.76, "gap_is_direct": false, "least_direct_gap_eV": 0.93, "density_g_per_cm3": 7.48, "volume_Å3_per_atom": 33.57, "magnetic_order": "none", "formation_energy_with_spin_orbit_eV_per_atom": -1.256, "band_gap_with_spin_orbit_eV": 0.76, "least_direct_gap_with_spin_orbit_eV": 0.86, "dimensions_of_bonding": 3, "is_polar": false, "nearest_neighbours_Å": {"Pa–As": 2.9, "Ra–As": 3.23}, "neighbours": {"Ra1": "6 As (2 at 3.23 and 4 at 3.57 Å) [RaAs₆ octahedron, uneven bonds, angles 77 to 103°]", "Ra2": "6 As (2 at 3.31 and 4 at 3.33 Å) [RaAs₆ octahedron, angles 80 to 100°]", "Ra3": "6 As (2 at 3.26, 2 at 3.53 and 2 at 3.60 Å) [RaAs₆ octahedron, uneven bonds, angles 76 to 106°]", "Pa": "6 As (4 at 2.90 and 2 at 2.91 Å) [PaAs₆ octahedron, angles 77 to 96°]", "As1": "2 Pa at 2.90 Å (103° apart) and 4 Ra (1 at 3.23, 1 at 3.31 and 2 at 3.53 Å)", "As2": "2 Pa at 2.90 and 2.91 Å (101° apart) and 4 Ra at 3.26 to 3.60 Å"}, "lowest_mixture_of_other_formulas": [{"formula": "Ra5As4", "space_group": "Cmce", "share_of_atoms": 0.6, "formation_energy_eV_per_atom": -1.208, "structure_is_by_analogy": true}, {"formula": "Pa3As4", "space_group": "I-43d", "share_of_atoms": 0.35, "formation_energy_eV_per_atom": -1.184, "structure_is_from": "the Materials Project"}, {"formula": "PaAs2", "space_group": "P4/nmm", "share_of_atoms": 0.05, "formation_energy_eV_per_atom": -1.073, "structure_is_from": "the Materials Project"}], "energy_above_that_mixture_meV_per_atom": -46}, "structure": {"cell": {"a": 7.809, "b": 13.49, "c": 8.083, "beta": 108.88}, "sites": [["Ra", "2a", 0, 0, 0], ["Ra", "2d", 0, 0.5, 0.5], ["Ra", "4g", 0, 0.342, 0], ["Pa", "4h", 0, 0.1678, 0.5], ["As", "4i", 0.1915, 0, 0.7], ["As", "8j", 0.2425, 0.1879, 0.2944]], "relaxed_in": "r²SCAN+rVV10", "before_relaxation": {"source": "a guess, made by putting other elements into another crystal's structure, with its cell estimated from like compounds, by learned potentials and a fit to DFT's volumes", "space_group": "C2/m", "cell": {"a": 7.787, "b": 13.478, "c": 8.019, "beta": 109}, "sites": [["Ra", "2a", 0, 0, 0], ["Ra", "2d", 0, 0.5, 0.5], ["Ra", "4g", 0, 0.3419, 0], ["Pa", "4h", 0, 0.168, 0.5], ["As", "4i", 0.1981, 0, 0.705], ["As", "8j", 0.2436, 0.1856, 0.2897]]}}, "notes_on_the_results": {"notes": ["Through their 6 As, Ra1 and Ra3 each share edges with 8 Ra and 4 Pa, and corners with 2 Ra (Ra–As–Ra 162 to 165°) and 4 Pa. Through its 6 As, Ra2 shares edges with 6 Ra and 6 Pa, and corners with 6 Ra (Ra–As–Ra 162 to 165°). Through its 6 As, Pa shares edges with 9 Ra and 3 Pa, and corners with 6 Ra.", "The relaxed crystal is itself among the listed phases, one built by analogy with a form of Ba₂PaAs₃.", "No moments survive from a start with parallel spins.", "The band gap is indirect, from Γ to the zone-boundary point k = (0, 1, 0). The least direct gap lies at the zone-boundary point k = (0, 1, 0). Here k is in the reciprocal axes of the conventional cell.", "At its size, the gap in r²SCAN+rVV10 is typically 20 to 40% too narrow, by our tests, and can be under half the real one."]}, "run_times": {"relaxation_and_ground_state": ["The learned potential PET-MAD, first guess at the structure, which DFT may not use (12 atoms): 9 s on 4 vCPUs (Intel Xeon).", "r²SCAN+rVV10 single point, 2 runs (12 atoms): 78 s (32 k-points) and 2.2 min (3×3×3 k-mesh, spin-polarised) on 4 vCPUs (Intel Xeon).", "r²SCAN+rVV10 single point, 2 runs (12 atoms): 34 s (96 k-points) and 37 s (128 k-points) on 16 vCPUs (Intel Xeon).", "r²SCAN+rVV10 relaxation (12 atoms, 60 k-points, 5 steps): 89 s on 16 vCPUs (Intel Xeon).", "r²SCAN+rVV10 single point with band energies, 2 runs (12 atoms, 63 k-points): 39 s (bands at 35 k-points) and 68 s (bands at 114 k-points) on 16 vCPUs (Intel Xeon).", "r²SCAN+rVV10+SOC single point with band energies (12 atoms, 32 k-points, bands at 11 k-points): 1.7 min on 16 vCPUs (Intel Xeon).", "Together these used 1.9 vCPU-hours."]}}